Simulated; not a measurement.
{"formula": "Ba3Si2As4", "space_group": "C2/c", "property": "point defect", "of": {"defect": "Sn on As's site", "site": ["As", "8f", 0.2455, 0.198, 0.2945]}, "method": {"name": "r²SCAN+rVV10 supercell at one k-point, searched from several starting structures in PBEsol, corrected for its size, and set against HSE06's band edges", "program": "VASP 6.6.1, with our DFT code for the band edges and the permittivity, and pydefect 0.10.1 for the correction", "known_error": "Twenty-four acceptors' levels were 0.26 eV from measured ones on average, and mostly too deep; formation energies were 0.5 eV off for Schottky and Frenkel pairs, nearly all in halides, and a like calculation of neutral oxygen vacancies was 0.8 eV off."}, "notes": ["Charges from +3 to −1 were calculated, in a supercell of 54 atoms whose images lie 10.9 Å apart. There, at one mean-value k-point, away from Γ, VASP relaxed 18 defect structures with PBEsol, and then, with r²SCAN+rVV10, the best at each charge that the defect held. A relaxation stops, often at its first step in the second functional, once it is predicted to gain under 4 meV more in the first or 8 meV in the second, and that gain is counted. One that runs out of steps may have up to 50 meV left. The size correction (after Kumagai and Oba) uses a static permittivity of 16 to 21 by axis. Of two sites it is on the one that is lowest at a charge of −1, by 0.35 eV in PBEsol. Its other charges were started only there, and on another site its levels may differ."], "caution": "Some of these results are doubtful; see the notes after them.", "structure": {"cell": {"a": 9.566, "b": 17.481, "c": 7.718, "beta": 122.58}, "sites": [["Ba", "4e", 0, 0.0565, 0.25], ["Ba", "4e", 0, 0.5659, 0.25], ["Ba", "4e", 0, 0.8097, 0.25], ["Si", "8f", 0.148, 0.3186, 0.3435], ["As", "8f", 0.2394, 0.4276, 0.2545], ["As", "8f", 0.2455, 0.198, 0.2945]], "relaxed_in": "r²SCAN+rVV10", "starting_structure": "a measured one from the Crystallography Open Database"}, "values": {"host_band_gap_eV": 1.32, "stable_charges": [3, 1, 0, -1], "further_charges_may_be_stable": true, "transition_levels": [{"charges": "+3/+1", "above_valence_band_eV": 0.14, "below_conduction_band_eV": 1.19}, {"charges": "+1/0", "above_valence_band_eV": 0.44, "below_conduction_band_eV": 0.88}, {"charges": "0/-1", "above_valence_band_eV": 1.0, "below_conduction_band_eV": 0.32}], "formation_energy_with_fermi_level_at_valence_band_top_eV": {"+3": 0.76, "+2": 0.94, "+1": 1.03, "0": 1.48, "-1": 2.48}, "formation_energy_with_fermi_level_in_mid_gap_eV": 1.48, "growth_for_these_energies": {"favours_the_defect": "most", "chemical_potentials_from_elements_at_0_K_eV": {"Sn": -0.09, "As": -0.52}, "in_equilibrium_with": ["elemental Si", "solid Ba₂SiAs₂ (structure by analogy)", "solid Ba₃Sn₂As₄ from the Materials Project"]}, "unpaired_electrons": {"+3": 0, "+1": 0, "0": 1, "-1": 0}, "capture_of_a_carrier": {"charge_before": -1, "captures": "hole", "zero_phonon_line_eV": 1.0, "relaxation_energy_eV": 0.21, "mean_phonon_energy_meV": 25, "huang_rhys_factor": 8.6, "classical_barrier_to_nonradiative_capture_eV": 0.74, "emission_peak_if_radiative_eV": 0.79, "emission_width_at_300_K_eV": 0.26}}, "ground_state": {"method": "r²SCAN+rVV10", "program": "our DFT code", "energy_above_hull_meV_per_atom": 0, "magnetic_order": "none"}, "notes_on_the_results": {"notes": ["Aligned by the mean electrostatic potential, HSE06's valence-band top lies 0.21 eV below r²SCAN+rVV10's, and its conduction-band bottom 0.15 eV above r²SCAN+rVV10's, whose gap is 0.97 eV with the supercell's settings. Unless it is said below, a deep level stays put while those edges move, so its depth changes by that edge's shift.", "The level (+3/+1) takes more than one electron at once, but there the charge +2 lies 0.04 eV higher, so near that a negative U isn't shown.", "At a charge of −1, it has 2 Si at 2.61 Å, where As had 2 Si at 2.42 Å. At a charge of 0, with one unpaired electron and 61% of the atoms' spin on one Sn, it has 2 Si at 2.63 to 2.66 Å, where As had 2 Si at 2.42 Å, and lies 0.3 Å off the site. At a charge of +1, it has 2 Si at 2.61 to 2.71 Å and 1 As at 2.99 Å, where As had 2 Si at 2.42 Å, and lies 0.8 Å off the site, and one As atom has moved 0.7 Å towards the defect's site. At a charge of +3, it has 2 Si at 2.60 to 3.05 Å and 2 As at 2.85 to 2.88 Å, where As had 2 Si at 2.42 Å (of which 1 Si is now 4.09 Å away), and lies 1.5 Å off the site, and one Si atom has moved 0.8 Å away from the defect's site.", "At a charge of −1 the defect can capture a hole from the valence-band top, which frees 1.00 eV. The atoms then move, by 3.8 amu^½ Å in mass-weighted distance, and give 0.21 eV to phonons, so the emission peaks at 0.79 eV. Of that relaxation, 0.09 eV is the correction for the cell's size, mostly for the ions' polarisation beyond it. The motion and its forces are only those within the cell. By the forces that set off that motion, the phonons' mean energy is 25 meV, and so the Huang–Rhys factor is 8.6. That makes the band 0.17 eV wide at half its height in the cold, and 0.26 eV at 300 K. The two states' parabolas cross 0.74 eV up, which is the classical barrier to capture without light. Any error in HSE06's gap passes into these energies. Stiff modes rule the phonons' mean energy, so the Huang–Rhys factor is a lower bound. In our tests in GaN, this method's emission peaks were 0.15 to 0.9 eV too low.", "That near the valence-band top, and at so high a charge, (+3/+1) may not lie in the gap at all, given the error of the correction for the cell's size.", "The level (+3/+1) lies inside r²SCAN's own valence band, and would leave the gap if it moved with that edge to HSE06's. Only the nearest neighbours are listed, so longer bonds may be left out.", "The remaining notes are on the crystal's structure and ground state.", "At its size, the gap in r²SCAN+rVV10 is typically 20 to 40% too narrow, by our tests, and can be under half the real one."]}, "run_times": {"this_property": ["Our DFT code, r²SCAN single point (18 atoms, 3×3×3 k-mesh): 14 s on 4 vCPUs (AMD EPYC).", "Our DFT code, r²SCAN single point (18 atoms, 80 k-points): 10 s on 16 vCPUs (AMD EPYC).", "Our DFT code, r²SCAN single point with band energies, 4 runs (18 atoms, 3×3×3 k-mesh): from 8 s (bands at 15 k-points) to 19 s (bands at 71 k-points) on 16 vCPUs (AMD EPYC), summing to 46 s.", "Our DFT code, r²SCAN single point with band energies (18 atoms, 36 k-points, bands at 4 k-points): 11 s on 4 vCPUs (AMD EPYC 9R45).", "Our DFT code, HSE06 single point with band energies (18 atoms, 36 k-points, bands at 4 k-points): 2.5 min on 32 vCPUs (AMD EPYC).", "Our DFT code, r²SCAN DFPT Γ-point phonons, permittivity and Born charges with their ground state (18 atoms, 48 k-points, further k-points of its own for the field's response): 9 s on one H100 GPU.", "pydefect, finite-size charge corrections, 20 runs: 2 to 3 s each on 4 vCPUs (AMD EPYC), summing to 41 s.", "Its runs, timed or not, include those on the perfect crystal, and any on an element, but not those behind its hull of competing phases."]}}